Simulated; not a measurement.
{"formula": "Hf2Pt3Au", "space_group": "P4mm", "property": "electric field gradients and quadrupole couplings", "method": {"name": "r²SCAN", "program": "dft", "known_error": "These runs use's own PAW data, which differ from the ground state's."}, "notes": ["The gradients are for atoms at rest. Vzz is the tensor's principal value of largest size. A coupling is the size of eQVzz/h, for the isotope's tabulated quadrupole moment Q (Stone, IAEA, INDC(NDS)-0833, 2021). A site's number counts its element's sites in the structure's order.", "Spin–orbit coupling is left out, which can move the gradients at and beside Hf, Pt and Au. In our tests it moved some heavy elements' by next to nothing, and Bi's in Bi₂Se₃ by over half."], "caution": "Some of these results are doubtful; see the notes after them.", "structure": {"cell": {"a": 3.477, "c": 8.649}, "sites": [["Hf", "1a", 0, 0, 0], ["Hf", "1b", 0.5, 0.5, 0.4846], ["Pt", "1a", 0, 0, 0.328], ["Pt", "1a", 0, 0, 0.6499], ["Pt", "1b", 0.5, 0.5, 0.1461], ["Au", "1b", 0.5, 0.5, 0.8225]], "relaxed_in": "r²SCAN", "starting_structure": "a calculated one from the Open Quantum Materials Database"}, "values": {"sites": {"Hf1": {"Vzz_1e21_V_per_m2": null}, "Hf2": {"Vzz_1e21_V_per_m2": 5.3, "asymmetry": 0.0, "isotope": "177Hf", "quadrupole_coupling_size_MHz": 432, "highest_NQR_line_MHz": 92.6}, "Pt1": {"Vzz_1e21_V_per_m2": -26.9, "asymmetry": 0.0}, "Pt2": {"Vzz_1e21_V_per_m2": -24.9, "asymmetry": 0.0}, "Pt3": {"Vzz_1e21_V_per_m2": -22.3, "asymmetry": 0.0}, "Au": {"Vzz_1e21_V_per_m2": -18.6, "asymmetry": 0.0, "Vzz_axis": "along c (along its bonds to Hf and Pt)", "isotope": "197Au", "quadrupole_coupling_size_MHz": 246, "highest_NQR_line_MHz": 123}}}, "ground_state": {"method": "r²SCAN", "program": "dft", "energy_above_hull_meV_per_atom": 10, "magnetic_order": "none"}, "notes_on_the_results": {"notes": ["In 10²¹ V/m², Vzz comes out as −0.24 (asymmetry 0.00) at Hf1. That isn't given as a value, since it changes much with the k-points.", "By Löwdin's projections in the DFT code, Au's d orbitals hold 9.57 electrons, and dxy + dx²−y² − (dxz + dyz)/2 − dz² is +0.03, with z along the axis of Vzz. These counts move charge from anions to cations, so they compare only between sites with like neighbours, and to about 0.03 electron. A positive imbalance makes Vzz more positive, but uneven p orbitals, which aren't counted, often outweigh it.", "The gradient at Pt1, Pt2 and Pt3 is what is left of large parts that cancel.", "The gradient at Au is less sure than the known error says. Those of linear gold(I) were 11 to 38% too small, and those of square-planar gold(III) up to 1.9 mm/s off, most of all where the measured one is near zero.", "At Hf2, Pt1, Pt2 and Pt3, a coarser mesh of k-points may change the gradient by up to a quarter, or by 0.04 × 10²¹ V/m² where it is small.", "We haven't compared a gradient at Pt1, Pt2 and Pt3 with measurement, so the known error doesn't cover it."]}, "run_times": {"this_property": ["r²SCAN single point with electric field gradients (6 atoms, 3,888 k-points): 4.1 min on 4 vCPUs (Intel Xeon).", "r²SCAN single point with electric field gradients on a coarser k-mesh as a check (6 atoms, 1,690 k-points): 70 s on 4 vCPUs (Intel Xeon).", "r²SCAN single point (6 atoms, 784 k-points): 33 s on 4 vCPUs (AMD EPYC).", "Together these used 23 vCPU-minutes."]}}